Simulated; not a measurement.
{"material": "amorphous SiO₂/largely crystalline HfO₂ with an oxide layer of 75% Y and 25% Ti", "family": "dipole layers between amorphous silica and largely crystalline hafnia", "design": {"dopant": "Ti", "codopant": "Y", "share": 75}, "added_cations_1e14_per_cm2": {"Ti": 1.81, "Y": 5.44}, "method": "Learned potentials made this structure. NEP89 quenched the two films, and PET-MAD relaxed them, and then, with every mass set to 25 u, melted the middle of the stack at 5000 K, held it at 3200 K for 4.5 ps, cooled it to 1400 K in 9 ps and then to 100 K, and relaxed it. r²SCAN at 500 eV (PAW, Γ point, dipole correction) then relaxed it for up to 12 steps, towards 0.12 eV/Å. Atoms tagged 0 stayed where the potentials put them, and those tagged 2 moved as one body. The undoped stacks' and crystalline oxides' values were calculated beforehand in the DFT code, with the same PAW files. A threshold shift is the vacuum step of a blank, which is the same stack with a layer of HfO₂, less this stack's.", "check_against_measurements": "This method missed its check: for six elements, differences between mean shifts were 0.32 V off, where 0.25 was allowed and predicting no change gives 0.44. That supports a large change's direction, and not its size. The other quantities are unchecked. Measured with Ti alone, in other stacks: about +0.25 V for 1 nm of its oxide (Maeng et al., Applied Physics Letters 96, 082905, 2010). Measured with Y alone, in other stacks: −0.14 V for 0.1 nm of its oxide, and −0.22 V for 0.7 nm (Zheng et al., IEEE Transactions on Electron Devices, 2022).", "limits": "There is no silicon channel, gate metal or fixed charge, and the layer was put at the interface by hand. The potentials have no explicit long-range electrostatics. PET-MAD's energies favour large dipoles more than r²SCAN's do, so it probably exaggerates differences between layers. The slab's free faces can set its gap. The melt's height is fixed by an assumed volume for each oxide, which the added thickness mostly repeats.", "note": "This is one small glass. Its step scatters from glass to glass by 0.6 to 1.2 V, depending on the layer, so only the mean of many is a prediction. A state's shares are as the DFT code divides it among the atoms, and another division would give other shares.", "zero_of_the_shifts": "The blank only adds HfO₂ to HfO₂, which should shift nothing, yet its vacuum step lies 0.26 ± 0.05 V from that of the stack with no layer, for an unknown cause. So the zero of these shifts is unsure by about that much, and those from the blank were mostly more negative than the measured ones. This layer's mean shift is negative from the blank and positive from the stack with no layer, so the calculation doesn't show which way it moves a threshold.", "threshold_shift_of_all_cells_V": {"mean": -0.217, "standard_error": 0.07, "cells": 128, "mean_from_the_stack_with_no_layer": 0.047}, "r2SCAN": {"vacuum_step_hafnia_less_silica_eV": -1.521, "slab_gap_eV": 3.158, "highest_filled_state_shares": {"O": 0.95, "Si": 0.02, "Hf": 0.01, "Y": 0.02, "Ti": 0.0}, "lowest_empty_state_shares": {"O": 0.2, "Si": 0.02, "Hf": 0.0, "Y": 0.01, "Ti": 0.78}, "threshold_shift_V": 0.605, "largest_force_left_eV_per_angstrom": 0.106, "dopants": {"Ti": {"effective_coordination_number": 4.54, "oxygen_bond_angstrom": 1.91, "share_of_its_oxygens_on_Si": 0.4, "share_of_its_oxygens_on_Hf": 0.6}, "Y": {"effective_coordination_number": 5.14, "oxygen_bond_angstrom": 2.262, "share_of_its_oxygens_on_Si": 0.48, "share_of_its_oxygens_on_Hf": 0.6}}, "Si_O_Si_bridges": 41, "oxygens_on_one_Si": 14, "O_O_bonds": 0}, "structure_from_the_learned_potentials": {"cell_angstrom": [10.5, 10.5, 30.0], "elements": "O O O O O O O O O O Si O O Si O Si O Si Si Si O O Si O Si Si O O O O O O O O O Si Si Si Si O O O O Si Si Si Si O O O O O O Si O Si Si Si O Si Si O O O Si O O O O O O O O O Hf O O Hf O O O O Hf Hf O Hf Hf O O O O O O O Hf Hf Hf O O O Hf O O O O Hf O O O O O Hf Hf O O O O Hf O O O Hf Hf O O Hf Hf O O O Hf O Hf O O Hf Hf O Hf O Hf O O O Y O O Y O Y Ti O Y O O O O O Ti Y O O O Y O", "tags": "111111010110011001101100110001111110100000001100101011010100010101000000212212122222111121121111122112211112221212222211212122112222211111212211111111111111111111111", "positions_angstrom": [[4.078, 6.783, 13.7], [5.945, 5.085, 12.872], [9.477, 10.033, 11.194], [1.326, 0.443, 10.335], [10.041, 4.816, 11.568], [4.881, 8.091, 15.814], [4.453, 9.65, 7.187], [9.334, 1.145, 18.412], [8.537, 1.467, 6.738], [8.907, 7.003, 11.212], [4.429, 5.56, 12.594], [7.376, 3.233, 5.425], [0.946, 4.693, 7.427], [3.264, 2.8, 13.08], [5.716, 0.122, 10.987], [6.876, 3.673, 9.349], [5.668, 2.308, 6.95], [8.161, 2.175, 14.152], [1.294, 2.038, 10.67], [7.638, 4.477, 6.466], [7.633, 4.677, 10.395], [6.972, 2.121, 9.836], [7.037, 1.801, 6.21], [3.736, 7.984, 9.246], [10.049, 3.444, 12.454], [10.406, 10.277, 9.917], [4.227, 7.091, 6.839], [0.634, 2.072, 7.018], [2.06, 8.692, 7.32], [8.754, 8.83, 13.268], [3.371, 4.409, 12.946], [4.217, 6.007, 11.037], [5.729, 9.646, 13.407], [10.3, 2.322, 11.304], [0.404, 0.054, 13.422], [10.15, 5.696, 7.451], [9.385, 7.346, 12.746], [1.544, 3.213, 7.756], [5.978, 0.838, 9.597], [6.539, 0.26, 5.833], [0.088, 8.867, 9.153], [5.784, 6.479, 8.816], [7.687, 3.846, 7.964], [4.573, 2.698, 8.076], [5.086, 9.456, 11.914], [4.875, 7.126, 10.053], [0.469, 8.68, 7.57], [9.09, 5.178, 6.325], [8.35, 6.434, 13.681], [5.279, 3.87, 8.991], [3.489, 9.397, 12.11], [10.352, 9.984, 6.795], [2.347, 2.352, 11.817], [9.426, 10.262, 12.777], [9.738, 0.863, 8.925], [4.487, 6.587, 15.334], [5.798, 6.813, 7.208], [9.024, 5.549, 10.482], [4.536, 1.378, 9.032], [9.944, 0.983, 7.325], [3.575, 8.362, 7.657], [8.124, 4.657, 15.722], [6.461, 5.6, 6.379], [2.747, 2.438, 14.621], [6.073, 9.755, 7.05], [4.628, 1.988, 12.958], [9.519, 5.755, 8.944], [6.605, 8.215, 6.898], [3.15, 3.108, 7.415], [6.627, 10.364, 8.466], [1.504, 2.949, 9.344], [10.481, 7.232, 7.053], [4.647, 1.325, 22.758], [0.415, 3.025, 13.732], [1.144, 8.046, 24.147], [1.142, 9.3, 22.564], [8.501, 3.468, 13.152], [6.393, 5.462, 23.047], [2.044, 2.737, 20.19], [1.147, 6.575, 22.759], [6.393, 4.087, 24.517], [8.141, 9.302, 22.564], [9.894, 5.464, 23.047], [4.646, 2.795, 24.149], [4.438, 4.049, 19.036], [1.005, 4.62, 20.245], [8.745, 0.444, 16.661], [6.89, 0.771, 18.178], [8.144, 6.578, 22.757], [6.394, 10.493, 21.0], [9.713, 5.484, 20.967], [1.147, 4.049, 22.567], [3.22, 7.897, 20.273], [8.195, 6.071, 19.009], [0.565, 1.521, 19.301], [1.512, 8.949, 20.481], [0.941, 1.407, 15.026], [2.896, 1.647, 24.575], [2.894, 4.088, 24.525], [7.13, 10.036, 15.862], [8.07, 0.576, 20.026], [9.889, 1.648, 24.574], [2.896, 6.899, 24.575], [6.363, 5.34, 20.902], [2.863, 10.482, 21.019], [7.189, 5.643, 17.212], [9.21, 1.943, 15.394], [6.394, 9.339, 24.522], [8.145, 1.33, 22.748], [4.644, 6.577, 22.755], [10.009, 0.472, 20.822], [9.892, 0.212, 23.048], [3.929, 3.146, 20.682], [6.393, 6.896, 24.574], [9.894, 6.898, 24.573], [4.65, 9.301, 22.562], [4.641, 4.05, 22.566], [2.894, 0.213, 23.047], [10.31, 7.963, 20.391], [7.244, 2.401, 20.294], [1.143, 1.325, 22.764], [4.762, 6.34, 19.955], [4.646, 8.046, 24.147], [8.098, 9.107, 19.239], [2.894, 9.339, 24.516], [8.144, 2.796, 24.143], [4.648, 9.682, 20.412], [5.922, 7.968, 20.241], [8.144, 4.054, 22.561], [6.399, 1.645, 24.572], [8.143, 8.047, 24.148], [9.893, 4.09, 24.518], [6.396, 0.21, 23.046], [7.032, 3.808, 18.262], [4.687, 1.545, 19.76], [8.087, 4.189, 20.146], [8.425, 7.508, 20.382], [10.49, 10.352, 16.115], [1.144, 2.798, 24.151], [4.427, 9.629, 18.429], [2.895, 5.46, 23.052], [9.889, 9.34, 24.519], [5.479, 6.459, 18.119], [3.014, 5.179, 20.93], [6.953, 8.221, 14.641], [6.004, 5.862, 15.316], [0.442, 7.515, 13.025], [2.939, 3.902, 17.196], [7.679, 7.49, 16.629], [2.923, 0.198, 17.325], [7.326, 4.92, 14.15], [5.634, 8.099, 11.12], [2.082, 8.905, 13.552], [9.99, 3.276, 19.777], [8.345, 0.876, 13.203], [1.556, 4.953, 18.46], [1.414, 10.176, 18.881], [2.609, 10.404, 15.181], [5.841, 2.258, 18.418], [6.295, 8.72, 17.787], [1.515, 1.98, 17.22], [6.71, 2.495, 14.697], [3.449, 5.639, 16.064], [5.089, 0.993, 14.699], [4.592, 1.958, 17.01]]}, "structure_after_r2SCAN": {"cell_angstrom": [10.5, 10.5, 30.0], "elements": "O O O O O O O O O O Si O O Si O Si O Si Si Si O O Si O Si Si O O O O O O O O O Si Si Si Si O O O O Si Si Si Si O O O O O O Si O Si Si Si O Si Si O O O Si O O O O O O O O O Hf O O Hf O O O O Hf Hf O Hf Hf O O O O O O O Hf Hf Hf O O O Hf O O O O Hf O O O O O Hf Hf O O O O Hf O O O Hf Hf O O Hf Hf O O O Hf O Hf O O Hf Hf O Hf O Hf O O O Y O O Y O Y Ti O Y O O O O O Ti Y O O O Y O", "tags": "111111010110011001101100110001111110100000001100101011010100010101000000212212122222111121121111122112211112221212222211212122112222211111212211111111111111111111111", "positions_angstrom": [[4.043, 6.735, 13.555], [5.859, 4.993, 12.694], [9.365, 9.998, 11.115], [1.277, 0.43, 10.363], [9.986, 4.833, 11.558], [4.769, 7.989, 15.679], [4.453, 9.65, 7.187], [9.166, 0.998, 18.189], [8.537, 1.467, 6.738], [8.853, 7.028, 11.135], [4.346, 5.499, 12.469], [7.376, 3.233, 5.425], [0.946, 4.693, 7.427], [3.117, 2.801, 13.126], [5.695, 0.086, 10.962], [6.876, 3.673, 9.349], [5.668, 2.308, 6.95], [8.062, 2.123, 14.05], [1.226, 2.033, 10.656], [7.638, 4.477, 6.466], [7.61, 4.686, 10.387], [6.968, 2.121, 9.846], [7.037, 1.801, 6.21], [3.736, 7.984, 9.246], [9.936, 3.42, 12.365], [10.371, 10.265, 9.906], [4.227, 7.091, 6.839], [0.634, 2.072, 7.018], [2.06, 8.692, 7.32], [8.661, 8.781, 13.202], [3.271, 4.387, 12.863], [4.125, 5.962, 10.93], [5.59, 9.562, 13.328], [10.198, 2.335, 11.193], [0.282, 0.042, 13.288], [10.15, 5.696, 7.451], [9.31, 7.311, 12.68], [1.544, 3.213, 7.756], [5.978, 0.838, 9.597], [6.539, 0.26, 5.833], [0.088, 8.867, 9.153], [5.784, 6.479, 8.816], [7.687, 3.846, 7.964], [4.573, 2.698, 8.076], [5.009, 9.401, 11.819], [4.849, 7.093, 10.023], [0.469, 8.68, 7.57], [9.09, 5.178, 6.325], [8.254, 6.367, 13.548], [5.279, 3.87, 8.991], [3.412, 9.327, 11.924], [10.352, 9.984, 6.795], [2.199, 2.316, 11.876], [9.304, 10.212, 12.692], [9.738, 0.863, 8.925], [4.376, 6.492, 15.19], [5.798, 6.813, 7.208], [8.99, 5.562, 10.455], [4.536, 1.378, 9.032], [9.944, 0.983, 7.325], [3.575, 8.362, 7.657], [8.058, 4.558, 15.524], [6.461, 5.6, 6.379], [2.52, 2.603, 14.671], [6.073, 9.755, 7.05], [4.436, 1.926, 13.038], [9.519, 5.755, 8.944], [6.605, 8.215, 6.898], [3.15, 3.108, 7.415], [6.627, 10.364, 8.466], [1.504, 2.949, 9.344], [10.481, 7.232, 7.053], [4.482, 1.12, 22.484], [0.246, 2.985, 13.66], [0.98, 7.841, 23.873], [0.977, 9.095, 22.29], [8.37, 3.39, 13.007], [6.229, 5.256, 22.773], [1.884, 2.552, 19.925], [0.982, 6.369, 22.486], [6.228, 3.881, 24.243], [7.976, 9.097, 22.29], [9.729, 5.258, 22.773], [4.482, 2.589, 23.875], [4.31, 3.888, 18.789], [0.843, 4.432, 19.96], [8.627, 0.261, 16.454], [6.727, 0.594, 17.969], [7.979, 6.372, 22.483], [6.224, 10.31, 20.733], [9.559, 5.302, 20.704], [0.983, 3.843, 22.293], [3.049, 7.694, 19.986], [8.056, 5.925, 18.784], [0.41, 1.336, 19.058], [1.352, 8.755, 20.207], [0.795, 1.371, 14.918], [2.731, 1.442, 24.301], [2.729, 3.882, 24.252], [6.975, 9.917, 15.665], [7.909, 0.405, 19.789], [9.725, 1.443, 24.3], [2.731, 6.693, 24.301], [6.206, 5.159, 20.64], [2.694, 10.288, 20.746], [7.083, 5.52, 17.004], [9.102, 1.848, 15.29], [6.229, 9.133, 24.249], [7.98, 1.124, 22.475], [4.48, 6.371, 22.482], [9.849, 0.278, 20.573], [9.727, 0.007, 22.774], [3.764, 2.968, 20.409], [6.228, 6.69, 24.3], [9.729, 6.692, 24.299], [4.486, 9.096, 22.288], [4.477, 3.844, 22.292], [2.729, 0.007, 22.773], [10.14, 7.794, 20.179], [7.063, 2.238, 20.033], [0.979, 1.119, 22.49], [4.597, 6.146, 19.686], [4.481, 7.841, 23.873], [7.956, 8.942, 19.018], [2.73, 9.134, 24.242], [7.98, 2.591, 23.869], [4.486, 9.488, 20.158], [5.758, 7.783, 19.99], [7.98, 3.849, 22.287], [6.234, 1.44, 24.298], [7.979, 7.841, 23.874], [9.728, 3.884, 24.245], [6.232, 0.004, 22.773], [6.905, 3.653, 18.013], [4.521, 1.378, 19.506], [7.94, 4.012, 19.893], [8.258, 7.346, 20.173], [10.368, 10.205, 15.909], [0.98, 2.592, 23.878], [4.274, 9.459, 18.189], [2.73, 5.254, 22.778], [9.724, 9.134, 24.246], [5.357, 6.302, 17.877], [2.846, 4.991, 20.659], [6.805, 8.086, 14.447], [5.886, 5.744, 15.146], [0.364, 7.469, 12.965], [2.791, 3.727, 16.866], [7.567, 7.372, 16.42], [2.78, 0.033, 17.113], [7.228, 4.837, 13.974], [5.623, 8.031, 11.106], [1.973, 8.919, 13.36], [9.828, 3.087, 19.543], [8.208, 0.811, 13.114], [1.385, 4.738, 18.179], [1.246, 9.984, 18.626], [2.502, 10.428, 14.954], [5.714, 2.112, 18.203], [6.16, 8.575, 17.58], [1.335, 1.804, 17.052], [6.62, 2.436, 14.603], [3.316, 5.553, 15.884], [5.094, 0.849, 14.661], [4.453, 1.782, 16.795]]}, "run_times": ["melt and quench of 2 cells with the learned potential PET-MAD, 64 runs (165 atoms): 2,120 to 9,281 s each on 4 vCPUs (AMD EPYC, Intel Xeon).", "r²SCAN relaxation, 128 runs (165 atoms): 113 to 1,138 s each on 16 vCPUs (AMD EPYC, Intel Xeon).", "HSE06 single point, 4 runs (165 atoms): 720 to 931 s each on 16 vCPUs (Intel Xeon)."]}